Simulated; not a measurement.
{"formula": "Tl2MnUCl8", "space_group": "P2/m", "property": "effective masses", "method": {"name": "r²SCAN+U+rVV10 without spin–orbit coupling or phonons, as the bare bands' conductivity masses, averaged over each edge's carriers at 300 K", "program": "The DFT code and BoltzTraP2 26.3.1"}, "notes": ["A carrier's mass is the harmonic mean over directions.", "The distance to the next band is the least at one k-point, among the states within 0.1 eV of the edge.", "A density-of-states mass is that of one band with both spins which would hold as many carriers.", "The moments are held in their order, which a real crystal may have lost at 300 K. Another order, even of nearly the same energy, can halve or double a heavy mass.", "These masses can depend strongly on the U, and with the same U two codes differed by a quarter in one of our tests. Real carriers in such a crystal may hop as small polarons, which are left out.", "In reality an actinide's 5f bands are much changed by spin–orbit coupling and by correlation, which are left out, so the figures for any edge that is made of them are only a rough guide.", "Coordinates of k are in the reciprocal axes of the conventional cell.", "The remaining notes are on the crystal's structure and ground state.", "A partly filled 5f shell has several states in r²SCAN, and a calculation can end in one that is up to 0.1 eV per atom above the lowest, with another gap and another ranking of the magnetic orders. In our tests against measurement, r²SCAN bound uranium's fluorides and chlorides too strongly, by 0.06 to 0.24 eV per atom, and most at its highest valences.", "The ground state's moments on uranium are the spins alone, without the orbital moments that spin–orbit coupling brings. The real moments on uranium, and their order, may be quite different, or they may vanish.", "r²SCAN puts the filled 5f levels of uranium too high and the empty ones too low, so the real gap may be much wider than r²SCAN's, as it was by 1.5 to 2 eV in our tests of three dioxides.", "With spin–orbit coupling a gap in r²SCAN+U+rVV10 is usually too narrow, so it needn't be nearer the real one than the gap without.", "r²SCAN+U+rVV10 can choose the wrong magnetic order, or give one to a crystal that really has none."], "caution": "Some of these results are doubtful; see the notes after them.", "values": {"electron_mass_mₑ": 12, "electron_masses_by_direction_mₑ": {"at 10° from [101]": 8.7, "along b": 15, "at 19° from [10−1]": 16}, "electron_density_of_states_mass_mₑ": 9.2, "effective_density_of_conduction_states_at_300_K_per_cm3": 7e+20, "conduction_bottom_at": "zone-boundary point k = (0, 0.5, 0.5)", "distance_to_the_next_conduction_band_of_its_spin_eV": 0.0, "distance_to_the_conduction_bottom_of_the_other_spin_eV": 0.82, "hole_mass_mₑ": 12, "hole_masses_by_direction_mₑ": {"along [10−1]": 6.9, "along b": 14, "at 10° from [101]": 29}, "hole_density_of_states_mass_mₑ": 6.8, "effective_density_of_valence_states_at_300_K_per_cm3": 4.4e+20, "valence_top_at": "Γ", "distance_to_the_next_valence_band_of_its_spin_eV": 0.06, "distance_to_the_valence_top_of_the_other_spin_eV": 1.0}, "structure": {"cell": {"a": 6.205, "b": 7.999, "c": 7.283, "beta": 90.3}, "sites": [["Tl", "2i", 0, 0.2274, 0], ["Mn", "1g", 0.5, 0, 0.5], ["U", "1h", 0.5, 0.5, 0.5], ["Cl", "2m", 0.3168, 0, 0.2131], ["Cl", "2n", 0.2952, 0.5, 0.1881], ["Cl", "4o", 0.2506, 0.2538, 0.6186]], "relaxed_in": "r²SCAN+U+rVV10 (U = 1.7 eV on Mn)", "starting_structure": "a calculated one from the Alexandria database"}, "ground_state": {"method": "r²SCAN+U+rVV10", "program": "dft", "energy_above_hull_meV_per_atom": 86, "magnetic_order": "ferromagnetic", "kind_of_order_is_decided_in_this_method": false}, "notes_on_the_results": {"notes": ["HSE06 puts the conduction bottom at zone-boundary point k = (0.5, 0, 0), so the electrons' masses may differ from these.", "HSE06 puts the valence top at zone-boundary point k = (0.5, 0.5, −0.5), so the holes' masses may differ from these.", "The gap of these bands, 1.03 eV, is well under HSE06's, 2.62, so their edges may be other states than the real ones, or have other shapes.", "The remaining notes are on the crystal's structure and ground state.", "The magnetic order is undecided, since the lowest states are too close to rank with confidence."], "on_the_method": {"known_error": "We have no test on magnets or on bands as narrow as its electrons' and holes', whose masses depend strongly on the functional and the U, and whose real carriers often hop as small polarons."}}, "run_times": {"this_property": ["r²SCAN+U+rVV10 single point with band energies, 5 runs (12 atoms, 108 k-points, spin-polarised): from 44 s (bands at 52 k-points) to 2.9 min (bands at 320 k-points) on 16 vCPUs, summing to 8.0 min.", "BoltzTraP2, band interpolation and Boltzmann transport (12 atoms, 6 bands, 333 irreducible k-points): 7 s on 4 vCPUs (Intel Xeon).", "Together these used 2.1 vCPU-hours."]}}